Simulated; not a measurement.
{"formula": "C13H9N3O4Se", "space_group": "P-1", "property": "relaxed structure and formation energy", "method": {"name": "r²SCAN+rVV10", "program": "dft", "known_error": "On molecular and organic crystals with hydrogen in our tests, none with a Hubbard U, it put 14 formation energies 0.1 eV per atom below their measured enthalpies, and made volumes 5% too small, on average. Its competing phases and elements may have used any of our builds. Put on one zero, their energies agreed within 0.13 meV per atom in nine of ten, but about one magnetic run in fifty ended in another state."}, "notes": ["The hull is built from a list of measured and predicted phases of these elements, in the same method. Most of those were relaxed by a learned potential and then loosely by DFT, which in a few left the potential's cell as it was.", "The formation energy leaves out zero-point energy, which matters with so much hydrogen.", "The cohesive energy is relative to free atoms, and not to free molecules.", "An organic compound can lie far above the hull and still keep, since its bonds change only over high barriers.", "The groups are judged by their atoms' distances, and leave out bonds to metals.", "A label such as C1 counts that element's sites, in the structure's order.", "The formation energy is relative to graphite, H₂ molecules, O₂ molecules, N₂ molecules and trigonal Se.", "Our list of phases has no other structure of this formula, so none was compared.", "In a crystal of molecules, the gap in r²SCAN+rVV10 was typically 35 to 45% narrower than by G₀W₀ in our tests."], "values": {"formation_energy_eV_per_atom": -0.117, "energy_above_hull_meV_per_atom": 359, "cohesive_energy_eV_per_atom": 5.11, "band_gap_eV": 2.33, "gap_is_direct": false, "least_direct_gap_eV": 2.37, "density_g_per_cm3": 1.91, "volume_Å3_per_atom": 10.16, "magnetic_order": "none", "covalent_groups_of_non_metals_per_formula_unit": {"C6H4N2Se": 1, "C7H5NO4": 1}, "dimensions_of_bonding": 0, "is_polar": false, "nearest_neighbours_Å": {"H–O": 1.02, "C–H": 1.08, "C–O": 1.22, "O–N": 1.23, "C–N": 1.33, "C–C": 1.37, "N–Se": 1.78}, "neighbours": {"C1, C2, C3, C5, C6, C10, C11 and C12": "1 H at 1.08 Å and 2 C at 1.37 to 1.42 Å (C–C–C 118 to 122°)", "C4, C7 and C8": "1 N at 1.33 to 1.46 Å and 2 C at 1.38 to 1.45 Å", "C9": "3 C (1 at 1.39, 1 at 1.40 and 1 at 1.49 Å)", "C13": "2 O at 1.22 and 1.32 Å (124° apart) and 1 C at 1.49 Å", "H1, H2, H3, H4, H5, H6, H7 and H9": "1 C at 1.08 Å", "H8": "1 O at 1.02 Å, facing 1 N at 1.63 Å (O–H···N 172°)", "O1 and O4": "1 N at 1.23 Å", "O2": "1 C at 1.22 Å", "O3": "1 H at 1.02 Å and 1 C at 1.32 Å", "N1 and N2": "1 C at 1.33 Å and 1 Se at 1.78 to 1.79 Å (C–N–Se 108°)", "N3": "2 O at 1.23 Å (124° apart) and 1 C at 1.46 Å", "Se": "2 N at 1.78 and 1.79 Å (94° apart)"}, "lowest_mixture_of_other_formulas": [{"formula": "C", "share_of_atoms": 0.379}, {"formula": "NH4CH2O2N", "space_group": "Ibam", "share_of_atoms": 0.321, "formation_energy_eV_per_atom": -0.731, "structure_is_from": "the Materials Project"}, {"formula": "NH4HCO3", "space_group": "Pccn", "share_of_atoms": 0.25, "formation_energy_eV_per_atom": -0.965, "structure_is_from": "the Materials Project"}, {"formula": "Se", "share_of_atoms": 0.033}, {"formula": "N2", "space_group": "P4_2/mnm", "share_of_atoms": 0.017, "formation_energy_eV_per_atom": -0.047, "structure_is_from": "the Materials Project"}], "energy_above_that_mixture_meV_per_atom": 359}, "structure": {"cell": {"a": 6.56, "b": 6.749, "c": 14.837, "alpha": 97.04, "beta": 94.76, "gamma": 109.45}, "sites": [["C", "2i", 0.0068, 0.159, 0.1446], ["C", "2i", 0.0462, 0.3453, 0.739], ["C", "2i", 0.0386, 0.6658, 0.1784], ["C", "2i", 0.0571, 0.1711, 0.2406], ["C", "2i", 0.0877, 0.6805, 0.3423], ["C", "2i", 0.1723, 0.1881, 0.0917], ["C", "2i", 0.2613, 0.7076, 0.18], ["C", "2i", 0.2805, 0.2119, 0.2793], ["C", "2i", 0.3108, 0.721, 0.3422], ["C", "2i", 0.3906, 0.225, 0.1299], ["C", "2i", 0.3991, 0.7375, 0.2602], ["C", "2i", 0.446, 0.2348, 0.2217], ["C", "2i", 0.4589, 0.7424, 0.4269], ["H", "2i", 0.0643, 0.3594, 0.8859], ["H", "2i", 0.0177, 0.6673, 0.4058], ["H", "2i", 0.1595, 0.8714, 0.8847], ["H", "2i", 0.1382, 0.1827, 0.0186], ["H", "2i", 0.2186, 0.3778, 0.7378], ["H", "2i", 0.3901, 0.7449, 0.749], ["H", "2i", 0.4275, 0.2221, 0.7404], ["H", "2i", 0.4801, 0.7516, 0.5558], ["H", "2i", 0.514, 0.2449, 0.0841], ["O", "2i", 0.232, 0.7, 0.0237], ["O", "2i", 0.3506, 0.2444, 0.5744], ["O", "2i", 0.3662, 0.7432, 0.5027], ["O", "2i", 0.451, 0.2546, 0.9041], ["N", "2i", 0.0871, 0.8505, 0.6999], ["N", "2i", 0.3133, 0.2252, 0.3699], ["N", "2i", 0.3541, 0.7188, 0.094], ["Se", "2i", 0.0554, 0.1829, 0.4111]], "relaxed_in": "r²SCAN+rVV10", "before_relaxation": {"source": "a measured one from the Crystallography Open Database", "space_group": "P-1", "cell": {"a": 6.685, "b": 7.05, "c": 15.026, "alpha": 97.1, "beta": 94.77, "gamma": 109.33}, "sites": [["C", "2i", 0.0189, 0.1647, 0.1455], ["C", "2i", 0.033, 0.3411, 0.7386], ["C", "2i", 0.0491, 0.6712, 0.1803], ["C", "2i", 0.0627, 0.1745, 0.2409], ["C", "2i", 0.0972, 0.682, 0.3414], ["C", "2i", 0.1793, 0.1921, 0.0954], ["C", "2i", 0.2658, 0.7099, 0.1818], ["C", "2i", 0.2793, 0.2119, 0.2801], ["C", "2i", 0.3153, 0.7207, 0.341], ["C", "2i", 0.3929, 0.2269, 0.1343], ["C", "2i", 0.4006, 0.7366, 0.26], ["C", "2i", 0.444, 0.2359, 0.2242], ["C", "2i", 0.462, 0.7412, 0.4244], ["H", "2i", 0.0386, 0.346, 0.8736], ["H", "2i", 0.039, 0.6717, 0.3955], ["H", "2i", 0.1196, 0.8605, 0.8815], ["H", "2i", 0.1508, 0.1883, 0.0334], ["H", "2i", 0.1782, 0.3653, 0.7377], ["H", "2i", 0.4164, 0.7426, 0.7513], ["H", "2i", 0.4536, 0.2351, 0.7413], ["H", "2i", 0.4564, 0.7479, 0.5426], ["H", "2i", 0.4998, 0.2439, 0.097], ["O", "2i", 0.2382, 0.7049, 0.0276], ["O", "2i", 0.3525, 0.2416, 0.5764], ["O", "2i", 0.3693, 0.7382, 0.499], ["O", "2i", 0.4525, 0.2504, 0.9023], ["N", "2i", 0.0814, 0.8479, 0.702], ["N", "2i", 0.3094, 0.2224, 0.3696], ["N", "2i", 0.3571, 0.7227, 0.0961], ["Se", "2i", 0.0545, 0.1808, 0.4082]]}}, "measured": ["Measured at 290 K: a = 6.685 Å, b = 7.050 Å, c = 15.026 Å, α = 97.10°, β = 94.77° and γ = 109.33° (Lan et al., CrystEngComm, 2023; COD 7246446). The relaxed volume is 7.3% smaller. In the measured cell, the relaxed fractional coordinates put every atom but H within 0.09 Å of its measured place, and every H within 0.26 Å. A measured place of H is often rough, above all where it was found with X-rays, which hardly see H and put it too near the atom that it is bonded to."], "notes_on_the_results": {"notes": ["DFT reaches this structure both by itself and after a learned potential has taken the relaxation's first steps. No distortion of lower symmetry was looked for, except any that an order of spins or orbitals brings, so the crystal may be unstable against one.", "Its volume ends 7% smaller than in the measured structure from which it began. The calculation leaves out thermal and zero-point expansion.", "The strongest bonds, judged by their lengths, form separate C₇H₅O₄N and C₆H₄N₂Se groups, and the shortest contact between those is H–N at 1.63 Å. Between atoms other than H it is O–N at 2.64 Å.", "No moments survive from a start with parallel spins.", "The band gap is indirect, from the zone-boundary point k = (0, 0.5, 0) to a point near k = (0.25, −0.39, 0.31). The least direct gap lies at the zone-boundary point k = (0.5, −0.5, 0.5). Here k is in the reciprocal axes of the conventional cell."]}, "run_times": {"relaxation_and_ground_state": ["The learned potential PET-MAD, first guess at the structure, which DFT may not use (60 atoms): 44 s on 4 vCPUs (Intel Xeon).", "r²SCAN+rVV10 single point, 2 runs (60 atoms, 18 k-points, spin-polarised): 10 to 39 s each on 16 vCPUs.", "r²SCAN+rVV10 relaxation, 4 runs (60 atoms): from 21 s (18 k-points, 2 steps) to 41 s (12 k-points, 11 steps) on 16 vCPUs, summing to 2.1 min.", "r²SCAN+rVV10 single point with band energies, 2 runs (60 atoms, 18 k-points): 31 s (bands at 90 k-points) and 34 s (bands at 66 k-points) on 16 vCPUs (Intel Xeon).", "Together these used 66 vCPU-minutes."]}}